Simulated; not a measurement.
{"material": "amorphous Ta₄₆Zr₃₀Hf₂₄ oxide", "family": "amorphous high-κ oxides", "design": {"base": "Ta", "second": "Zr", "second_percent": 30, "third": "Hf", "third_percent": 24, "fourth": null, "fourth_percent": 0, "nitrogen": 0}, "nominal_atomic_percent": {"Hf": 7.43, "O": 69.04, "Ta": 14.24, "Zr": 9.29}, "method": "The learned potential PET-MAD-S 1.6 cooled 6 melts of about 98 atoms (starting temperature 4100 to 4500 K) at 91 to 99 K/ps, with its pressure corrected to DFT's, to 45% of their starting temperature, and then to 300 K in a few ps. r²SCAN+rVV10 then relaxed each glass's atoms and volume at 0 K. Springs kept the hot anions from pairing. So fast a quench leaves more disorder than a real glass has, and the composition may really crystallise or unmix. VASP then calculated the cells in r²SCAN+rVV10 at one k-point, without spin. A cell counts as relaxed if no force is over 0.15 eV/Å. A learned potential proposes how the ions follow a strain or a field, and directions in which it slides are pinned. That can leave one cell's modulus a fifth too high. The moduli are Voigt's averages, an upper bound. Neighbours are counted within 1.32 times the cation's usual distance to its three nearest anions, and their means are over the cations. The mean bond length averages each kind of bond's median. The formation energy is from the elements' crystals and molecules, whose runs had their own cutoff and k-meshes, with no correction. The electrons' responses are plain r²SCAN's. The spectrum is of independent electrons on a finer mesh, with the empty bands raised by HSE06's shift. Tauc's line is fitted where α is 30,000 to 200,000 per cm, and no gap is given where it ends well below the cells' lowest transitions. The index is at 633 nm, from ε∞ in a finite field, with that spectrum's dispersion.", "check_against_measurements": {"summary": "Against measurements on dense films and bulk glasses of oxides and oxynitrides, this method's mean error, and its root-mean-square error in a change, were: density 1% low and 5% (45 cases); Young's modulus 18% low and 21% (29 cases); index 1% high and 3% (34 cases); dielectric constant κ 3% low and 37% (76 cases); Tauc gap 13% low and 23% (31 cases, and 1 with no value). Over amorphous materials of all sorts, they were 1% high and 2% for 50 bond lengths, and 1% high and 13% for 53 coordination numbers. No formation energy or thermal conductivity was compared.", "properties": {"density": {"bar": "met", "least_change_taken_as_resolved": "12%"}, "Young's modulus": {"bar": "missed, with an error in a change of 21% (23% among films), against a bar of 11% and 64% for predicting no change", "least_change_taken_as_resolved": "26%"}, "refractive index": {"bar": "missed, with an error in a change of 4.1% among films, against a bar of 3.5% and 19% for predicting no change", "least_change_taken_as_resolved": "7%"}, "dielectric constant κ": {"bar": "missed, with an error in a change of 37% (45% among films), against a bar of 15% and 90% for predicting no change", "least_change_taken_as_resolved": "57%"}, "Tauc gap": {"bar": "missed, with an error in a change of 23%, against a bar of 9% and 39% for predicting no change", "least_change_taken_as_resolved": "26%"}, "mean bond length": {"bar": "missed, with an error in a change of 2.7% among films, against a bar of 2% and 22% for predicting no change", "least_change_taken_as_resolved": "4%"}, "mean coordination number": {"bar": "missed, with an error in a change of 13% (15% among films), against a bar of 10% and 69% for predicting no change", "least_change_taken_as_resolved": "17%"}}}, "known_limit": "In the comparison with measurements, five of nine films with much La or Zr had a calculated κ of 1.6 to 1.8 times the measured one, though two of LaLuO₃ had a third too little. So a rise in κ that comes from adding either may not be real.", "density_g_per_cm3": {"mean": 7.464, "standard_error": 0.088, "cells": 6}, "youngs_modulus_gpa": {"mean": 124.755, "standard_error": 3.973, "cells": 6}, "refractive_index": {"mean": 2.114, "standard_error": 0.004, "cells": 4}, "static_dielectric_constant": {"mean": 19.284, "standard_error": 0.731, "cells": 4}, "tauc_gap_ev": {"mean": 4.812, "standard_error": 0.068, "cells": 4}, "mean_coordination": {"mean": 6.18, "standard_error": 0.065, "cells": 6}, "mean_bond_length_angstrom": {"mean": 2.062, "standard_error": 0.003, "cells": 6}, "formation_energy_ev_per_atom": {"mean": -3.358, "standard_error": 0.005, "cells": 6}, "reuss_lower_bound_on_youngs_modulus_gpa": 110.258, "neighbours": {"Hf": {"O": {"number": 6.295, "median_distance_angstrom": 2.111}}, "O": {"Hf": {"number": 0.679, "median_distance_angstrom": 2.111}, "Ta": {"number": 1.223, "median_distance_angstrom": 1.981}, "Zr": {"number": 0.87, "median_distance_angstrom": 2.138}}, "Ta": {"O": {"number": 5.94, "median_distance_angstrom": 1.981}}, "Zr": {"O": {"number": 6.455, "median_distance_angstrom": 2.138}}}, "spectrum": {"note": "Near and below the gap it includes the defect states that so fast a quench leaves.", "photon_energy_ev": [3.8, 4.3, 4.8, 5.3, 5.8, 6.3, 6.8, 7.3, 7.8], "epsilon_2": [0.0, 0.001, 0.025, 0.479, 1.805, 3.604, 4.93, 5.372, 5.239]}, "notes_on_the_results": {"remarks": ["HSE06's highest filled and lowest empty levels at Γ, which may be a defect's, lie 4.41, 5.06, 4.95, 4.68 eV apart in the cells. It puts the six levels on each side of the gap 1.08 eV further apart, on average, than r²SCAN does.", "Tauc's line is fitted to the cells' mean r²SCAN spectrum of independent electrons, raised by that much, where α is 30,000 to 200,000 cm⁻¹. α first reaches 10,000 cm⁻¹ at 5.00 eV and 100,000 cm⁻¹ at 5.55 eV.", "The cells' own indices are 2.108, 2.117, 2.123, 2.107, and those cells' mean density is 7.342 g/cm³."]}, "run_times": ["melt and quench on the learned potential PET-MAD-S 1.6 (with VASP's single points, to correct its pressure), 6 runs (97 to 100 atoms): 3,541 to 6,273 s each on 4 vCPUs (AMD EPYC, Intel Xeon).", "r²SCAN+rVV10 relaxation in VASP, 6 runs (97 to 100 atoms): 286 to 1,361 s each on 16 vCPUs (AMD EPYC, Intel Xeon).", "r²SCAN response to a field in VASP, 4 runs (97 to 100 atoms): 982 to 2,648 s each on 16 vCPUs (AMD EPYC).", "r²SCAN+rVV10 force constants in VASP, 4 runs (97 to 100 atoms): 440 to 673 s each on 16 vCPUs (AMD EPYC, Intel Xeon).", "r²SCAN+rVV10 elastic constants in VASP, 6 runs (97 to 100 atoms): 625 to 1,373 s each on 16 vCPUs (AMD EPYC, Intel Xeon).", "HSE06 levels in VASP, 4 runs (97 to 100 atoms): 230 to 349 s each on 16 vCPUs (AMD EPYC, Intel Xeon).", "r²SCAN optical spectrum in VASP, 4 runs (97 to 100 atoms): 474 to 812 s each on 16 vCPUs (AMD EPYC, Intel Xeon)."]}